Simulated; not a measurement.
{"series": "Core levels after adsorption of Si2Cl6 on the close-packed faces of bare metals", "what_changes": "the metal", "about": "These values are gathered from the members' own records, and the series may have further members that aren't given here. A pair of members is compared in the methods that have both. The methods disagree on it if two put it in opposite orders, each by more than any stated margin, and it's otherwise too close to tell if one is within that margin. Signs are counted likewise. A percentage is null where the mean size is within the margin. Agreement between methods doesn't show that they're right.", "quantities": [{"quantity": "Si 2p3/2 binding energy from the Fermi level, in eV", "methods_and_checks": ["Plane-wave PAW DFT in VASP 6.6.1, as the difference of total energies with and without a core hole, corrected on a surface for the hole's periodic images. Each functional takes the same structure, which r²SCAN+rVV10 in our DFT code relaxed, mostly from a learned potential's proposal. Each element's binding energies are tied to one measured line, so the functionals' agreement on their size shows little, and it's their changes between members that test them. The runs have a frozen core, and on our test molecules r²SCAN's 2p shifts of Al, Si, P and S were on average 6 to 7% larger than all-electron PySCF's, by up to 0.6 eV, and some metals' were off by as large a share or more. A small shift whose initial- and final-state parts nearly cancel can be off by a larger one. A member with unlike atoms of an element gives the sort that its note names. Unless the quantity names an element, that atom can be of another element from one member to the next, as the one that binds comes first. Outside metals each face has its own zero, its vacuum level, so a change of binding energy between faces includes that of their potentials, and spectra wouldn't show it as it stands. Members can differ in their site and coverage, and their own records have the known errors."], "members": [{"member": "bare Al(111)", "note": "2p3/2 of Si in Si2Cl6, bonded to Cl and Si, and to Al of the surface; its own record has a doubt; its sort is unchecked against measurements", "r²SCAN": 101.06, "RPBE": 101.03, "PBEsol": 101.09}, {"member": "bare Mo(110)", "note": "2p3/2 of Si in Si2Cl6, bonded to 3 Cl and Si; its sort is unchecked against measurements", "r²SCAN": 102.59, "RPBE": 102.35, "PBEsol": 102.36}, {"member": "bare Ru(0001)", "note": "2p3/2 of Si in Si2Cl6, bonded to 3 Cl and Si; its sort is unchecked against measurements", "r²SCAN": 102.92, "RPBE": 102.67, "PBEsol": 102.63}, {"member": "bare Rh(111)", "note": "2p3/2 of Si in Si2Cl6, bonded to 3 Cl and Si; its sort is unchecked against measurements", "r²SCAN": 102.41, "RPBE": 102.21, "PBEsol": 102.21}, {"member": "bare W(110)", "note": "2p3/2 of Si in Si2Cl6, bonded to 3 Cl and Si; its sort is unchecked against measurements", "r²SCAN": 102.64, "RPBE": 102.41, "PBEsol": 102.41}, {"member": "bare Ir(111)", "note": "2p3/2 of Si in Si2Cl6 (which has no bond to the surface), bonded to 3 Cl and Si; its own record has a doubt; its sort is unchecked against measurements", "r²SCAN": 102.67, "RPBE": 102.5, "PBEsol": 102.41}], "agreement": {"margin": 0.1, "all methods": {"on_each_member's_sign": {"agree": 6, "disagree": 0}, "on_each_pair's_order": {"agree": 12, "disagree": 0, "too_close_to_tell": 3}}, "RPBE against r²SCAN": {"on_each_member's_sign": {"agree": 6, "disagree": 0}, "on_each_pair's_order": {"agree": 12, "disagree": 0, "too_close_to_tell": 3}, "mean_difference": -0.187, "mean_absolute_difference_as_percent_of_the_mean_size": 0.2, "mean_absolute_difference_in_changes_between_members_as_percent_of_their_mean_size": 13.2}, "PBEsol against r²SCAN": {"on_each_member's_sign": {"agree": 6, "disagree": 0}, "on_each_pair's_order": {"agree": 12, "disagree": 0, "too_close_to_tell": 3}, "mean_difference": -0.197, "mean_absolute_difference_as_percent_of_the_mean_size": 0.2, "mean_absolute_difference_in_changes_between_members_as_percent_of_their_mean_size": 17.6}}}, {"quantity": "shift from free Si2Cl6's Si bonded to 3 Cl and Si, in eV", "methods_and_checks": ["Plane-wave PAW DFT in VASP 6.6.1, as the difference of total energies with and without a core hole, corrected on a surface for the hole's periodic images. Each functional takes the same structure, which r²SCAN+rVV10 in our DFT code relaxed, mostly from a learned potential's proposal. Each element's binding energies are tied to one measured line, so the functionals' agreement on their size shows little, and it's their changes between members that test them. The runs have a frozen core, and on our test molecules r²SCAN's 2p shifts of Al, Si, P and S were on average 6 to 7% larger than all-electron PySCF's, by up to 0.6 eV, and some metals' were off by as large a share or more. A small shift whose initial- and final-state parts nearly cancel can be off by a larger one. A member with unlike atoms of an element gives the sort that its note names. Unless the quantity names an element, that atom can be of another element from one member to the next, as the one that binds comes first. Outside metals each face has its own zero, its vacuum level, so a change of binding energy between faces includes that of their potentials, and spectra wouldn't show it as it stands. Members can differ in their site and coverage, and their own records have the known errors."], "members": [{"member": "bare Al(111)", "note": "2p3/2 of Si in Si2Cl6, bonded to Cl and Si, and to Al of the surface; counted from free Si2Cl6's Si bonded to 3 Cl and Si; its own record has a doubt; its sort is unchecked against measurements", "r²SCAN": -4.05, "RPBE": -3.96, "PBEsol": -3.86}, {"member": "bare Mo(110)", "note": "2p3/2 of Si in Si2Cl6, bonded to 3 Cl and Si; counted from free Si2Cl6's Si bonded to 3 Cl and Si; its sort is unchecked against measurements", "r²SCAN": -1.96, "RPBE": -2.16, "PBEsol": -1.95}, {"member": "bare Ru(0001)", "note": "2p3/2 of Si in Si2Cl6, bonded to 3 Cl and Si; counted from free Si2Cl6's Si bonded to 3 Cl and Si; its sort is unchecked against measurements", "r²SCAN": -1.21, "RPBE": -1.41, "PBEsol": -1.24}, {"member": "bare Rh(111)", "note": "2p3/2 of Si in Si2Cl6, bonded to 3 Cl and Si; counted from free Si2Cl6's Si bonded to 3 Cl and Si; its sort is unchecked against measurements", "r²SCAN": -1.64, "RPBE": -1.77, "PBEsol": -1.55}, {"member": "bare W(110)", "note": "2p3/2 of Si in Si2Cl6, bonded to 3 Cl and Si; counted from free Si2Cl6's Si bonded to 3 Cl and Si; its sort is unchecked against measurements", "r²SCAN": -1.63, "RPBE": -1.86, "PBEsol": -1.72}, {"member": "bare Ir(111)", "note": "2p3/2 of Si in Si2Cl6 (which has no bond to the surface), bonded to 3 Cl and Si; counted from free Si2Cl6's Si bonded to 3 Cl and Si; its own record has a doubt; its sort is unchecked against measurements", "r²SCAN": -0.95, "RPBE": -1.09, "PBEsol": -1.0}], "agreement": {"margin": 0.1, "all methods": {"on_each_member's_sign": {"agree": 6, "disagree": 0}, "on_each_pair's_order": {"agree": 14, "disagree": 0, "too_close_to_tell": 1}}, "RPBE against r²SCAN": {"on_each_member's_sign": {"agree": 6, "disagree": 0}, "on_each_pair's_order": {"agree": 14, "disagree": 0, "too_close_to_tell": 1}, "mean_difference": -0.135, "mean_absolute_difference_as_percent_of_the_mean_size": 8.7, "mean_absolute_difference_in_changes_between_members_as_percent_of_their_mean_size": 10.5}, "PBEsol against r²SCAN": {"on_each_member's_sign": {"agree": 6, "disagree": 0}, "on_each_pair's_order": {"agree": 14, "disagree": 0, "too_close_to_tell": 1}, "mean_difference": 0.02, "mean_absolute_difference_as_percent_of_the_mean_size": 4.0, "mean_absolute_difference_in_changes_between_members_as_percent_of_their_mean_size": 10.5}}}, {"quantity": "Cl 2p3/2 binding energy from the Fermi level, in eV", "methods_and_checks": ["Plane-wave PAW DFT in VASP 6.6.1, as the difference of total energies with and without a core hole, corrected on a surface for the hole's periodic images. Each functional takes the same structure, which r²SCAN+rVV10 in our DFT code relaxed, mostly from a learned potential's proposal. Each element's binding energies are tied to one measured line, so the functionals' agreement on their size shows little, and it's their changes between members that test them. The runs have a frozen core, and on our test molecules r²SCAN's 2p shifts of Al, Si, P and S were on average 6 to 7% larger than all-electron PySCF's, by up to 0.6 eV, and some metals' were off by as large a share or more. A small shift whose initial- and final-state parts nearly cancel can be off by a larger one. A member with unlike atoms of an element gives the sort that its note names. Unless the quantity names an element, that atom can be of another element from one member to the next, as the one that binds comes first. Outside metals each face has its own zero, its vacuum level, so a change of binding energy between faces includes that of their potentials, and spectra wouldn't show it as it stands. Members can differ in their site and coverage, and their own records have the known errors."], "members": [{"member": "bare Al(111)", "note": "2p3/2 of Cl in Si2Cl6, bonded to Al of the surface; its own record has a doubt; its sort is unchecked against measurements", "r²SCAN": 198.73, "RPBE": 198.72, "PBEsol": 198.78}, {"member": "bare Mo(110)", "note": "2p3/2 of Cl in Si2Cl6, bonded to Si, and to Mo of the surface; its sort is unchecked against measurements", "r²SCAN": 200.62, "RPBE": 200.47, "PBEsol": 200.45}, {"member": "bare Ru(0001)", "note": "2p3/2 of Cl in Si2Cl6, bonded to Si, and to Ru of the surface; its sort is unchecked against measurements", "r²SCAN": 200.38, "RPBE": 200.26, "PBEsol": 200.2}, {"member": "bare Rh(111)", "note": "2p3/2 of Cl in Si2Cl6, bonded to Si, and to Rh of the surface; its sort is unchecked against measurements", "r²SCAN": 200.15, "RPBE": 200.06, "PBEsol": 200.02}, {"member": "bare W(110)", "note": "2p3/2 of Cl in Si2Cl6, bonded to Si, and to W of the surface; its sort is unchecked against measurements", "r²SCAN": 200.53, "RPBE": 200.42, "PBEsol": 200.4}, {"member": "bare Ir(111)", "note": "2p3/2 of Cl in Si2Cl6 (which has no bond to the surface), bonded to Si; its sort is unchecked against measurements", "r²SCAN": 199.82, "RPBE": 199.8, "PBEsol": 199.68}], "agreement": {"margin": 0.1, "all methods": {"on_each_member's_sign": {"agree": 6, "disagree": 0}, "on_each_pair's_order": {"agree": 14, "disagree": 0, "too_close_to_tell": 1}}, "RPBE against r²SCAN": {"on_each_member's_sign": {"agree": 6, "disagree": 0}, "on_each_pair's_order": {"agree": 14, "disagree": 0, "too_close_to_tell": 1}, "mean_difference": -0.0833, "mean_absolute_difference_as_percent_of_the_mean_size": 0.0, "mean_absolute_difference_in_changes_between_members_as_percent_of_their_mean_size": 8.6}, "PBEsol against r²SCAN": {"on_each_member's_sign": {"agree": 6, "disagree": 0}, "on_each_pair's_order": {"agree": 14, "disagree": 0, "too_close_to_tell": 1}, "mean_difference": -0.117, "mean_absolute_difference_as_percent_of_the_mean_size": 0.1, "mean_absolute_difference_in_changes_between_members_as_percent_of_their_mean_size": 10.8}}}, {"quantity": "shift from free Si2Cl6's Cl bonded to Si, in eV", "methods_and_checks": ["Plane-wave PAW DFT in VASP 6.6.1, as the difference of total energies with and without a core hole, corrected on a surface for the hole's periodic images. Each functional takes the same structure, which r²SCAN+rVV10 in our DFT code relaxed, mostly from a learned potential's proposal. Each element's binding energies are tied to one measured line, so the functionals' agreement on their size shows little, and it's their changes between members that test them. The runs have a frozen core, and on our test molecules r²SCAN's 2p shifts of Al, Si, P and S were on average 6 to 7% larger than all-electron PySCF's, by up to 0.6 eV, and some metals' were off by as large a share or more. A small shift whose initial- and final-state parts nearly cancel can be off by a larger one. A member with unlike atoms of an element gives the sort that its note names. Unless the quantity names an element, that atom can be of another element from one member to the next, as the one that binds comes first. Outside metals each face has its own zero, its vacuum level, so a change of binding energy between faces includes that of their potentials, and spectra wouldn't show it as it stands. Members can differ in their site and coverage, and their own records have the known errors."], "members": [{"member": "bare Al(111)", "note": "2p3/2 of Cl in Si2Cl6, bonded to Al of the surface; counted from free Si2Cl6's Cl bonded to Si; its own record has a doubt; its sort is unchecked against measurements", "r²SCAN": -3.66, "RPBE": -3.64, "PBEsol": -3.54}, {"member": "bare Mo(110)", "note": "2p3/2 of Cl in Si2Cl6, bonded to Si, and to Mo of the surface; counted from free Si2Cl6's Cl bonded to Si; its sort is unchecked against measurements", "r²SCAN": -1.2, "RPBE": -1.41, "PBEsol": -1.23}, {"member": "bare Ru(0001)", "note": "2p3/2 of Cl in Si2Cl6, bonded to Si, and to Ru of the surface; counted from free Si2Cl6's Cl bonded to Si; its sort is unchecked against measurements", "r²SCAN": -1.03, "RPBE": -1.21, "PBEsol": -1.04}, {"member": "bare Rh(111)", "note": "2p3/2 of Cl in Si2Cl6, bonded to Si, and to Rh of the surface; counted from free Si2Cl6's Cl bonded to Si; its sort is unchecked against measurements", "r²SCAN": -1.17, "RPBE": -1.3, "PBEsol": -1.11}, {"member": "bare W(110)", "note": "2p3/2 of Cl in Si2Cl6, bonded to Si, and to W of the surface; counted from free Si2Cl6's Cl bonded to Si; its sort is unchecked against measurements", "r²SCAN": -1.01, "RPBE": -1.23, "PBEsol": -1.11}, {"member": "bare Ir(111)", "note": "2p3/2 of Cl in Si2Cl6 (which has no bond to the surface), bonded to Si; counted from free Si2Cl6's Cl bonded to Si; its sort is unchecked against measurements", "r²SCAN": -1.08, "RPBE": -1.18, "PBEsol": -1.1}], "agreement": {"margin": 0.1, "all methods": {"on_each_member's_sign": {"agree": 6, "disagree": 0}, "on_each_pair's_order": {"agree": 8, "disagree": 0, "too_close_to_tell": 7}}, "RPBE against r²SCAN": {"on_each_member's_sign": {"agree": 6, "disagree": 0}, "on_each_pair's_order": {"agree": 8, "disagree": 0, "too_close_to_tell": 7}, "mean_difference": -0.137, "mean_absolute_difference_as_percent_of_the_mean_size": 9.4, "mean_absolute_difference_in_changes_between_members_as_percent_of_their_mean_size": 11.4}, "PBEsol against r²SCAN": {"on_each_member's_sign": {"agree": 6, "disagree": 0}, "on_each_pair's_order": {"agree": 8, "disagree": 0, "too_close_to_tell": 7}, "mean_difference": 0.00333, "mean_absolute_difference_as_percent_of_the_mean_size": 3.7, "mean_absolute_difference_in_changes_between_members_as_percent_of_their_mean_size": 10.0}}}, {"quantity": "shift from the substrate's own line, of a surface atom that the species has changed, in eV", "methods_and_checks": ["Plane-wave PAW DFT in VASP 6.6.1, as the difference of total energies with and without a core hole, corrected on a surface for the hole's periodic images. Each functional takes the same structure, which r²SCAN+rVV10 in our DFT code relaxed, mostly from a learned potential's proposal. Each element's binding energies are tied to one measured line, so the functionals' agreement on their size shows little, and it's their changes between members that test them. The runs have a frozen core, and on our test molecules r²SCAN's 2p shifts of Al, Si, P and S were on average 6 to 7% larger than all-electron PySCF's, by up to 0.6 eV, and some metals' were off by as large a share or more. A small shift whose initial- and final-state parts nearly cancel can be off by a larger one. A member with unlike atoms of an element gives the sort that its note names. Unless the quantity names an element, that atom can be of another element from one member to the next, as the one that binds comes first. Outside metals each face has its own zero, its vacuum level, so a change of binding energy between faces includes that of their potentials, and spectra wouldn't show it as it stands. Members can differ in their site and coverage, and their own records have the known errors."], "members": [{"member": "bare Al(111)", "note": "2p3/2 of surface Al bonded to 7 Al, and to Cl of the species; its own record has a doubt; its sort is unchecked against measurements", "r²SCAN": 0.43, "RPBE": 0.45, "PBEsol": 0.45}, {"member": "bare Mo(110)", "note": "3d5/2 of surface Mo bonded to 10 Mo, and to Cl of the species; its sort is unchecked against measurements", "r²SCAN": -0.16, "RPBE": -0.17, "PBEsol": -0.15}, {"member": "bare Ru(0001)", "note": "3d5/2 of surface Ru bonded to 9 Ru, and to Cl of the species; its sort is unchecked against measurements", "r²SCAN": -0.31, "RPBE": -0.3, "PBEsol": -0.26}, {"member": "bare Rh(111)", "note": "3d5/2 of surface Rh bonded to 9 Rh, and to Cl of the species; its sort is unchecked against measurements", "r²SCAN": -0.32, "RPBE": -0.33, "PBEsol": -0.32}, {"member": "bare W(110)", "note": "4f7/2 of surface W bonded to 10 W, and to Cl of the species; its sort is unchecked against measurements", "r²SCAN": -0.19, "RPBE": -0.17, "PBEsol": -0.15}], "agreement": {"margin": 0.1, "all methods": {"on_each_member's_sign": {"agree": 5, "disagree": 0}, "on_each_pair's_order": {"agree": 8, "disagree": 0, "too_close_to_tell": 2}}, "RPBE against r²SCAN": {"on_each_member's_sign": {"agree": 5, "disagree": 0}, "on_each_pair's_order": {"agree": 8, "disagree": 0, "too_close_to_tell": 2}, "mean_difference": 0.006, "mean_absolute_difference_as_percent_of_the_mean_size": 5.0, "mean_absolute_difference_in_changes_between_members_as_percent_of_their_mean_size": 5.5}, "PBEsol against r²SCAN": {"on_each_member's_sign": {"agree": 5, "disagree": 0}, "on_each_pair's_order": {"agree": 8, "disagree": 0, "too_close_to_tell": 2}, "mean_difference": 0.024, "mean_absolute_difference_as_percent_of_the_mean_size": 8.5, "mean_absolute_difference_in_changes_between_members_as_percent_of_their_mean_size": 7.9}}}]}